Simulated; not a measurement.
{"formula": "YAg3Te3", "space_group": "R-3", "property": "electronic permittivity and Born charges", "method": {"name": "HSE06 perturbation theory, with the ions held, on the structure from r²SCAN+rVV10", "program": "dft", "known_error": "In our tests of HSE06 on 19 crystals without moments, the electronic permittivity was typically 2% from the measured one, and at worst 35% too low."}, "notes": ["The indices and the reflectance, at normal incidence, hold well below the gap and above the vibrations, and the polarisability is by Clausius and Mossotti's relation. A single permittivity is a mean over directions, and the single index and the reflectance follow from the mean electronic permittivity. The principal indices are listed lowest first, and the birefringence is their spread.", "Tensors have x along a and y in the plane of a and b, and a Born tensor is that of the atom at its site's listed position, with a row for each direction of the field.", "The structure's stability wasn't tested in HSE06.", "The values leave out spin–orbit coupling.", "The remaining notes are on the crystal's structure and ground state.", "r²SCAN+rVV10 puts Cu's and Ag's filled d levels too high, so such a compound's gap is typically 0.6 to 1.1 eV too narrow, and can close.", "With spin–orbit coupling a gap in r²SCAN+rVV10 is usually too narrow, so it needn't be nearer the real one than the gap without."], "caution": "Some of these results are doubtful; see the notes after them.", "structure": {"cell": {"a": 7.726, "c": 21.998}, "sites": [["Ag", "18f", 0.0058, 0.3626, 0.3693], ["Y", "6c", 0, 0, 0.1677], ["Te", "18f", 0.0007, 0.3187, 0.5734]], "relaxed_in": "r²SCAN+rVV10", "starting_structure": "a calculated one from the Open Quantum Materials Database"}, "values": {"electronic_permittivity": 9.34, "refractive_index": 3.06, "principal_refractive_indices": [2.988, 2.988, 3.191], "birefringence": 0.203, "reflectance_below_the_gap": 0.257, "electronic_polarisability_Å3_per_formula_unit": 33.3, "electronic_permittivity_tensor": [[8.93, 0, 0], [0, 8.93, 0], [0, 0, 10.2]], "born_charges_e": [{"site": "Ag", "mean": 1.04, "tensor": [[1.05, 0.09, 0.05], [0.11, 0.96, 0.04], [0.07, -0.06, 1.11]]}, {"site": "Y", "mean": 4.32, "tensor": [[4.3, 0.01, 0], [-0.01, 4.3, 0], [0, 0, 4.36]]}, {"site": "Te", "mean": -2.48, "tensor": [[-2.72, -0.54, -0.22], [-0.55, -2.15, 0.48], [-0.5, 0.79, -2.56]]}]}, "ground_state": {"method": "r²SCAN+rVV10", "program": "dft", "energy_above_hull_meV_per_atom": 11, "magnetic_order": "none"}, "notes_on_the_results": {"notes": ["Those differ slightly, which adds to the error of any difference between the runs, and can by itself fail a check.", "The field's first k-mesh was too coarse, so HSE06's response is from a finer one.", "Where the gap without exact exchange is narrow or closed, as it is here, HSE06's electronic permittivity can be far off."]}, "run_times": {"this_property": ["HSE06 single point (14 atoms, 25 k-points): 21 s on 16 vCPUs (Intel Xeon).", "HSE06 DFPT permittivity and Born charges with their ground state (14 atoms, 25 k-points): 16 min on 32 vCPUs (AMD EPYC).", "r²SCAN DFPT permittivity and Born charges with their ground state (14 atoms, 25 k-points): 2.5 min on 16 vCPUs (Intel Xeon).", "r²SCAN DFPT permittivity and Born charges with their ground state (14 atoms, 4×4×4 k-mesh, further k-points of its own for the field's response): 1.8 min on 16 vCPUs (AMD EPYC).", "HSE06 DFPT permittivity and Born charges with their ground state (14 atoms, 98 k-points, further k-points of its own for the field's response): 8.8 min on 32 vCPUs (Intel Xeon).", "Together these used 14 vCPU-hours."]}}